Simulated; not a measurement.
{"formula": "LaZrTa3O11", "space_group": "C2", "property": "spin–orbit splittings at the band edges", "method": {"name": "r²SCAN with spin–orbit coupling", "program": "dft", "known_error": "In our tests on 11 semiconductors with no atom heavier than tellurium, r²SCAN's split-off energies were typically 5% under the measured ones (in Carrier and Wei, arXiv:cond-mat/0403409), while its gaps are usually too narrow, and its spin splittings have had only one test against measurement (Sakano et al., arXiv:1205.3005)."}, "notes": ["The bands, and so the gap, were made self-consistent with spin–orbit coupling, with no atom moved.", "Coordinates of k are in the reciprocal axes of the conventional cell.", "The remaining notes are on the crystal's structure and ground state.", "In a wide-gap oxide of Ti, V, Nb, Ta, Mo or W, the gap in r²SCAN is typically 0 to 15% below the measured edge of absorption, by our tests.", "With spin–orbit coupling a gap in r²SCAN is usually too narrow, so it needn't be nearer the real one than the gap without."], "values": {"r²SCAN_gap_without_the_coupling_eV": 3.86, "r²SCAN_gap_with_the_coupling_eV": 3.75, "valence_top_at": "zone-boundary point k = (0, 0, 0.5)", "conduction_bottom_at": "near k = (0.67, 0, 0.12)", "valence_spin_splitting_meV": 0, "valence_spin_splitting_coefficient_α_eV_Å": 0.06, "conduction_spin_splitting_meV": 55}, "structure": {"cell": {"a": 6.297, "b": 10.872, "c": 12.506, "beta": 90.22}, "sites": [["La", "2a", 0, 0, 0], ["La", "2b", 0, 0.3341, 0.5], ["Zr", "4c", 0.1778, 0.8473, 0.2485], ["Ta", "2a", 0, 0.3339, 0], ["Ta", "2b", 0, 0.9961, 0.5], ["Ta", "4c", 0.138, 0.1689, 0.2518], ["Ta", "4c", 0.1794, 0.4888, 0.2495], ["O", "4c", 0.0045, 0.0032, 0.7915], ["O", "4c", 0.0012, 0.3347, 0.2916], ["O", "4c", 0.0893, 0.1978, 0.0955], ["O", "4c", 0.0938, 0.1378, 0.4056], ["O", "4c", 0.1235, 0.5476, 0.7494], ["O", "4c", 0.1391, 0.7929, 0.7515], ["O", "4c", 0.1514, 0.4532, 0.0955], ["O", "4c", 0.1582, 0.8821, 0.4134], ["O", "4c", 0.2409, 0.8549, 0.085], ["O", "4c", 0.2459, 0.4813, 0.4047], ["O", "4c", 0.2513, 0.6623, 0.2512]], "relaxed_in": "r²SCAN", "starting_structure": "a calculated one from the Materials Project"}, "ground_state": {"method": "r²SCAN", "program": "dft", "energy_above_hull_meV_per_atom": 0, "magnetic_order": "none"}, "notes_on_the_results": {"notes": ["Without the coupling, the valence edge at the zone-boundary point k = (0, 0, 0.5) has three levels within 168 meV. With it, the second pair of levels there lies 67 meV lower than the first, and the third 208 meV lower. The closest fit to one threefold level has a split-off energy of 113 meV. That doesn't count as a value, since without the coupling another level lies only 73 meV beyond them, and may be among those pairs.", "Without the coupling, the conduction edge isn't a threefold level that lies clear of the other bands, so it gets no split-off energy.", "Spins at the valence edge: the band's two branches lie within 1 meV of each other. Near the zone-boundary point k = (0, 0, 0.5) they part by 2αk, with a linear coefficient α of 0.06 eV Å roughly along [3 0 −1] and next to nothing across it. The spins keep mostly to one axis, along [2 0 3]. Their component along it makes up 97% of their squared length, with each direction of k weighted by its splitting squared. Rashba's pattern makes up 44% of the spins' squared length, with the same weights.", "Spins at the conduction edge: the band's two branches lie 55 meV apart, with their spins along [0 0 1]. The edge is a valley away from the k-points at which time reversal makes them meet, so it has no linear coefficient. Of such points the band comes nearest to the edge at the zone-boundary point k = (0.5, 0.5, −0.5), 76 meV higher, near which its branches part by 2αk, with α of 0.35 eV Å roughly along [3 1 2], 0.13 roughly along [2 0 −1], and 0.06 at right angles to both."]}, "run_times": {"this_property": ["r²SCAN+SOC single point with band energies (32 atoms, 24 k-points, with a search for the band edges over many further k-points): 2.9 min on 16 vCPUs (AMD EPYC)."]}}